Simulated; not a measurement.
{"formula": "Ni3S2", "space_group": "R32", "property": "relaxed structure and ground state", "method": {"name": "r²SCAN", "program": "dft", "in_general": "The crystal is relaxed with density functional theory in a plane-wave PAW code, using r²SCAN, a meta-GGA functional, with spin. DFT starts from a learned potential's guess (PET-MAD or PET-OMat) where that lies near the starting structure, and from the starting structure too where the guess goes far. A few collinear magnetic orders are tried wherever a moment survives, and the relaxation keeps the starting symmetry unless such an order lowers it. All this is at 0 K, for perfectly ordered crystals, without zero-point energy, spin–orbit coupling, a Hubbard U or long-range dispersion forces."}, "values": {"volume_Å3_per_atom": 13.13, "density_g_per_cm3": 6.08, "formation_energy_eV_per_atom": -0.432, "cohesive_energy_eV_per_atom": 4.41, "band_gap_eV": 0.0, "magnetic_order": "none"}, "structure": {"cell": {"a": 5.676, "c": 7.059}, "sites": [["Ni", "9d", 0.7449, 0, 0], ["S", "6c", 0, 0, 0.2455]], "relaxed_in": "r²SCAN", "starting_structure": "a measured one from the Crystallography Open Database", "before_relaxation": {"space_group": "R32", "cell": {"a": 5.746, "c": 7.135}, "sites": [["Ni", "9d", 0.747, 0, 0], ["S", "6c", 0, 0, 0.245]]}}, "measured": ["Measured at an unlisted temperature: a = 5.746 Å and c = 7.135 Å (Fleet, American Mineralogist 62, 341, 1977; COD 9000564). The relaxed volume is 3.5% smaller. In the measured cell, the relaxed fractional coordinates put every atom within 0.02 Å of its measured place."], "notes_on_the_results": {"notes": ["Relaxed Ni₃S₂: space group R32, 5 atoms in the primitive cell, 13.13 Å³ per atom, 6.08 g/cm³", "Neighbours: Ni has 4 S (2 at 2.24 and 2 at 2.26 Å) and 4 Ni (2 at 2.48 and 2 at 2.51 Å). S has 6 Ni (3 at 2.24 and 3 at 2.26 Å).", "Formation energy: −0.432 eV per atom, from ferromagnetic fcc Ni (space group Fm-3m) and orthorhombic S₈ (space group Fddd).", "Cohesive energy: 4.41 eV per atom, from free atoms. The elements' own are Ni 4.65, S 2.95. The calculated values leave out spin–orbit coupling.", "Magnetism: no moments. No lower state came from starting with parallel spins.", "Band gap (r²SCAN): none, so it is a metal. The density of states at the Fermi level, averaged over about 0.1 eV, is 0.40 per eV per atom."]}, "run_times": {"this_calculation": ["The learned potential PET-OMat, first guess at the structure, which DFT may not use (5 atoms): 16 s on 4 vCPUs (Intel Xeon).", "r²SCAN single point, 5 runs (5 atoms): from 3 s (500 k-points, light settings) to 20 s (500 k-points, spin-polarised, light settings) on 4 vCPUs (AMD EPYC), summing to 48 s.", "r²SCAN relaxation (5 atoms, 9×9×9 k-mesh, 5 steps): 49 s on 4 vCPUs (AMD EPYC).", "r²SCAN single point with band energies (5 atoms, 686 k-points, bands at 371 k-points): 29 s on 4 vCPUs (AMD EPYC).", "Together these used 9.5 vCPU-minutes."]}}